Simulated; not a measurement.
{"formula": "ScNiAuZn", "space_group": "F-43m", "property": "orbital make-up of the electronic states", "method": {"name": "r²SCAN, with Löwdin's projections of the states", "program": "our DFT code", "known_error": "In our tests on 61 crystals, our DFT code and VASP agreed within 0.05 eV on a centre and 1 point on a share nine times in ten, but another choice of orbitals often changes a share by 10 to 60% of itself, and typically moves a centre by 0.1 eV, or by 0.3 for an early metal's d and 0.7 for a metal's p."}, "notes": ["Our DFT code projects the states on free atoms' orbitals, made orthogonal by Löwdin's method, and our own script averages over energy, so counts and shares are approximate.", "A shell's centre is the mean energy of the middle 80% of its filled states, over all its element's atoms, and its marks are the means around their 10% and 90% points. Its count includes its share of the bonds, so a formally empty shell has one too.", "In our tests against measurement (in arXiv:1505.05245 and arXiv:2007.11150), r²SCAN put the d states of Zn and Cd 1.6 to 3.2 eV too high.", "Energies are from the Fermi level, and states are counted down to −12 eV, or −17 for Sc 3d and Zn 3d. A shell may have gaps between its marks, so its centre is a mean and needn't be a level. Weight in a distant band can pull a mark far out, and the centre too.", "Densities of states are of both spins, and are converged to about 5%, except beside narrow peaks and in dips. Those at the Fermi level are averaged over about 0.1 eV, so beside a steep edge they take in its tail.", "The rest of the states lies in shells that aren't named, such as most elements' outer s, or in no orbital, as between the atoms. Most metals' empty p shells aren't projected on, so their neighbours' counts and shares take in part of that weight.", "The d shell of Sc is wide enough to take in part of the neighbours' states, so its weight in the filled states and at the Fermi level can be too high.", "These states are calculated without spin–orbit coupling, which would split Au 5d."], "structure": {"cell": {"a": 6.276}, "sites": [["Sc", "4a", 0, 0, 0], ["Ni", "4c", 0.25, 0.25, 0.25], ["Au", "4d", 0.75, 0.75, 0.75], ["Zn", "4b", 0.5, 0.5, 0.5]], "relaxed_in": "r²SCAN", "starting_structure": "a calculated one from the Alexandria database"}, "values": {"filled_shells": {"Sc 3d": {"electrons_per_atom": 2.1, "centre_eV": -2.59, "lower_mark_eV": -6.2, "upper_mark_eV": -0.3}, "Ni 3d": {"electrons_per_atom": 9.0, "centre_eV": -1.58, "lower_mark_eV": -2.4, "upper_mark_eV": -0.8}, "Au 5d": {"electrons_per_atom": 9.6, "centre_eV": -5.46, "lower_mark_eV": -6.7, "upper_mark_eV": -4.4}, "Zn 3d": {"electrons_per_atom": 10.0, "centre_eV": -7.42, "lower_mark_eV": -7.6, "upper_mark_eV": -6.6}}, "states_at_the_fermi_level_per_eV_per_atom": 0.5, "mean_states_per_eV_per_atom_in_ranges_from_the_fermi_level": {"−1.5 to 0 eV": 0.93, "−0.3 to 0 eV": 0.52, "0 to 0.3 eV": 0.51, "0 to 1.5 eV": 0.44}, "shares_at_the_fermi_level_percent": {"Sc 3d": 34, "Ni 3d": 29, "Au 5d": 4, "the rest": 33}, "states_at_the_fermi_level_per_eV_per_atom_of_its_element": {"Sc 3d": 0.69, "Ni 3d": 0.58, "Au 5d": 0.081, "Zn 3d": 0.007}}, "ground_state": {"method": "r²SCAN", "program": "our DFT code", "energy_above_hull_meV_per_atom": 116, "magnetic_order": "none"}, "notes_on_the_results": {"notes": ["Within 1.5 eV of the Fermi level the density of states, per eV and atom and averaged over about 0.1 eV, is highest (4.48) at the lower end of that range. Within 1.5 eV of the Fermi level it is lowest (0.23) at +1.45 eV."]}, "run_times": {"this_property": ["Our DFT code, r²SCAN single point with density of states (4 atoms, 10×10×10 k-mesh, 18×18×18 k-mesh for the density of states): 16 s on 4 vCPUs (AMD EPYC)."]}}